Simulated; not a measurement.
{"material": "amorphous SiO₂/largely crystalline HfO₂ with an oxide layer of 75% Al and 25% Lu", "family": "dipole layers between amorphous silica and largely crystalline hafnia", "design": {"dopant": "Al", "codopant": "Lu", "share": 25}, "added_cations_1e14_per_cm2": {"Al": 5.44, "Lu": 1.81}, "method": "Learned potentials made this structure. NEP89 quenched the two films, and PET-MAD relaxed them, and then, with every mass set to 25 u, melted the middle of the stack at 5000 K, held it at 3200 K for 4.5 ps, cooled it to 1400 K in 9 ps and then to 100 K, and relaxed it. r²SCAN at 500 eV (PAW, Γ point, dipole correction) then relaxed it for up to 12 steps, towards 0.12 eV/Å. Atoms tagged 0 stayed where the potentials put them, and those tagged 2 moved as one body. The undoped stacks' and crystalline oxides' values were calculated beforehand in the DFT code, with the same PAW files. A threshold shift is the vacuum step of a blank, which is the same stack with a layer of HfO₂, less this stack's.", "check_against_measurements": "This method missed its check: for six elements, differences between mean shifts were 0.32 V off, where 0.25 was allowed and predicting no change gives 0.44. That supports a large change's direction, and not its size. The other quantities are unchecked. Measured with Al alone, in other stacks: +40 mV for each 10¹⁴/cm² (Suarez-Segovia et al., IEEE Electron Device Letters), and +0.12 V for 0.56 nm of its oxide (Zheng et al., IEEE Transactions on Electron Devices, 2022). No measured shift was compared for Lu.", "limits": "There is no silicon channel, gate metal or fixed charge, and the layer was put at the interface by hand. The potentials have no explicit long-range electrostatics. PET-MAD's energies favour large dipoles more than r²SCAN's do, so it probably exaggerates differences between layers. The slab's free faces can set its gap. The melt's height is fixed by an assumed volume for each oxide, which the added thickness mostly repeats.", "note": "This is one small glass. Its step scatters from glass to glass by 0.6 to 1.2 V, depending on the layer, so only the mean of many is a prediction. A state's shares are as the DFT code divides it among the atoms, and another division would give other shares.", "zero_of_the_shifts": "The blank only adds HfO₂ to HfO₂, which should shift nothing, yet its vacuum step lies 0.26 ± 0.05 V from that of the stack with no layer, for an unknown cause. So the zero of these shifts is unsure by about that much, and those from the blank were mostly more negative than the measured ones. This layer's mean shift is negative from the blank and positive from the stack with no layer, so the calculation doesn't show which way it moves a threshold.", "threshold_shift_of_all_cells_V": {"mean": -0.041, "standard_error": 0.077, "cells": 127, "mean_from_the_stack_with_no_layer": 0.223}, "r2SCAN": {"vacuum_step_hafnia_less_silica_eV": -1.273, "slab_gap_eV": 4.526, "highest_filled_state_shares": {"Si": 0.0, "O": 0.95, "Hf": 0.04, "Al": 0.0, "Lu": 0.0}, "lowest_empty_state_shares": {"Si": 0.0, "O": 0.4, "Hf": 0.6, "Al": 0.0, "Lu": 0.0}, "threshold_shift_V": -0.255, "largest_force_left_eV_per_angstrom": 0.118, "dopants": {"Al": {"effective_coordination_number": 4.31, "oxygen_bond_angstrom": 1.814, "share_of_its_oxygens_on_Si": 0.28, "share_of_its_oxygens_on_Hf": 0.61}, "Lu": {"effective_coordination_number": 5.01, "oxygen_bond_angstrom": 2.202, "share_of_its_oxygens_on_Si": 0.78, "share_of_its_oxygens_on_Hf": 0.22}}, "Si_O_Si_bridges": 43, "oxygens_on_one_Si": 10, "O_O_bonds": 0}, "structure_from_the_learned_potentials": {"cell_angstrom": [10.5, 10.5, 29.0], "elements": "Si O O O O O O O O O Si O Si O O Si Si Si O O O O Si O O O O O Si O O Si O O O Si Si O O O O O O O O Si O Si O O Si Si Si O Si Si Si Si O O Si O O Si O O O Si O O Si O O O Hf Hf Hf O O Hf Hf O O O O Hf O O O Hf O O Hf O O O Hf O O Hf Hf Hf O Hf O O O O Hf O Hf O O O Hf Hf O O O O Hf O Hf O Hf O O O O Hf O O O O O O O Hf O O O O Hf Hf Al Al O O Lu O Lu O Al O O Al O O O O O O Al Al", "tags": "10111111100010110000100100100100111111000100100010111111100011001100011121121111111122221112121212122121122122222111212221212212122211211121122211111111111111111111", "positions_angstrom": [[5.745, 5.182, 12.429], [1.604, 3.578, 8.826], [9.07, 1.697, 9.674], [10.464, 3.448, 11.03], [4.714, 6.178, 13.147], [8.116, 9.806, 10.126], [7.038, 0.405, 12.397], [5.352, 4.958, 10.854], [5.592, 9.38, 10.737], [5.848, 6.997, 9.189], [1.526, 3.075, 7.293], [8.261, 9.441, 5.562], [9.314, 2.262, 11.137], [1.726, 1.472, 7.227], [9.639, 6.551, 12.234], [0.499, 9.168, 15.007], [8.939, 3.014, 6.208], [4.393, 4.19, 7.235], [9.164, 0.213, 7.685], [5.529, 4.785, 6.176], [4.221, 1.094, 10.611], [5.599, 0.946, 6.39], [9.341, 0.075, 6.067], [0.341, 9.811, 13.533], [7.541, 5.536, 7.746], [2.897, 3.779, 6.629], [4.238, 1.83, 13.131], [0.413, 10.182, 5.805], [8.28, 0.438, 9.005], [4.787, 6.483, 16.021], [4.138, 5.215, 8.468], [7.196, 8.347, 6.194], [1.586, 5.261, 10.836], [7.556, 8.313, 12.107], [0.492, 9.95, 10.666], [0.618, 0.101, 12.165], [1.492, 9.144, 9.655], [5.699, 3.879, 13.366], [1.435, 9.415, 8.045], [3.192, 10.084, 6.157], [8.231, 4.339, 5.504], [9.962, 1.226, 12.188], [5.116, 2.912, 7.93], [6.744, 0.899, 8.72], [8.281, 6.763, 10.015], [7.1, 5.345, 6.186], [7.702, 2.66, 7.231], [7.386, 6.855, 8.69], [2.96, 9.406, 10.261], [7.171, 6.848, 5.506], [1.47, 3.751, 10.423], [4.726, 5.984, 9.764], [3.316, 1.635, 11.835], [8.143, 3.052, 11.876], [4.381, 10.109, 9.989], [8.22, 6.928, 11.644], [7.057, 9.68, 11.394], [1.708, 10.411, 6.789], [7.702, 8.119, 7.723], [9.097, 1.572, 5.416], [1.247, 6.615, 13.935], [1.816, 7.206, 12.514], [4.488, 10.1, 8.386], [6.295, 1.896, 7.528], [1.169, 7.592, 9.906], [2.111, 0.671, 12.304], [5.653, 8.899, 6.212], [4.717, 10.113, 6.777], [10.487, 3.394, 6.719], [2.591, 2.962, 11.25], [2.054, 6.763, 10.98], [3.594, 6.842, 10.503], [4.808, 5.95, 23.584], [1.309, 5.891, 19.924], [5.177, 5.925, 17.931], [6.247, 9.453, 22.057], [0.088, 9.657, 18.124], [4.354, 9.566, 16.185], [0.846, 7.683, 18.041], [7.797, 0.622, 19.354], [2.446, 7.695, 19.451], [0.285, 2.731, 16.552], [6.82, 2.475, 19.807], [6.484, 5.886, 19.922], [2.367, 5.952, 23.533], [0.997, 2.452, 22.052], [10.059, 9.452, 23.584], [5.132, 0.703, 21.766], [3.821, 5.985, 19.5], [5.771, 2.39, 17.528], [9.681, 3.819, 18.701], [10.381, 7.702, 21.769], [7.62, 7.681, 19.506], [5.133, 7.701, 21.77], [3.551, 7.756, 17.75], [10.383, 4.203, 21.768], [8.932, 3.625, 16.369], [2.367, 2.452, 23.525], [8.842, 9.184, 19.002], [8.913, 4.201, 23.161], [6.25, 2.452, 22.062], [7.803, 4.31, 19.398], [10.059, 5.952, 23.584], [5.116, 9.439, 18.114], [1.795, 4.414, 17.67], [5.132, 4.201, 21.77], [2.408, 0.7, 21.57], [3.267, 4.168, 15.042], [0.998, 5.953, 22.058], [2.367, 9.456, 23.53], [3.66, 4.2, 23.158], [7.618, 2.455, 23.54], [7.66, 4.198, 21.577], [3.881, 2.455, 19.95], [2.929, 4.14, 19.456], [0.118, 5.763, 18.165], [7.66, 0.707, 21.577], [1.228, 9.447, 19.92], [7.659, 7.702, 21.576], [4.808, 9.451, 23.581], [3.661, 0.7, 23.155], [7.828, 2.372, 17.445], [6.247, 5.951, 22.06], [4.419, 3.968, 17.913], [3.662, 7.7, 23.159], [7.617, 9.455, 23.53], [6.507, 9.48, 19.973], [2.41, 4.204, 21.571], [3.772, 9.466, 19.615], [8.912, 7.701, 23.16], [10.061, 2.45, 23.581], [10.381, 0.701, 21.766], [5.617, 2.295, 15.553], [9.715, 0.981, 18.786], [4.808, 2.449, 23.584], [1.349, 2.471, 19.751], [9.624, 5.457, 16.504], [2.843, 0.828, 19.53], [7.618, 5.953, 23.532], [1.652, 0.548, 17.798], [6.288, 7.732, 18.003], [2.41, 7.702, 21.575], [0.997, 9.452, 22.056], [8.913, 0.701, 23.16], [0.222, 2.363, 18.377], [3.42, 8.029, 15.992], [0.242, 7.597, 14.737], [4.124, 0.938, 17.827], [9.454, 4.602, 12.926], [2.043, 9.362, 15.623], [6.919, 2.179, 13.485], [7.316, 5.72, 12.369], [2.952, 0.316, 16.455], [2.784, 1.88, 15.634], [0.771, 5.081, 13.96], [4.134, 2.654, 14.654], [8.498, 3.367, 14.496], [2.622, 6.823, 14.886], [8.965, 6.185, 19.274], [6.526, 0.372, 17.865], [10.064, 9.726, 16.186], [6.862, 4.657, 17.649], [1.949, 3.435, 16.13], [4.019, 5.723, 14.656]]}, "structure_after_r2SCAN": {"cell_angstrom": [10.5, 10.5, 29.0], "elements": "Si O O O O O O O O O Si O Si O O Si Si Si O O O O Si O O O O O Si O O Si O O O Si Si O O O O O O O O Si O Si O O Si Si Si O Si Si Si Si O O Si O O Si O O O Si O O Si O O O Hf Hf Hf O O Hf Hf O O O O Hf O O O Hf O O Hf O O O Hf O O Hf Hf Hf O Hf O O O O Hf O Hf O O O Hf Hf O O O O Hf O Hf O Hf O O O O Hf O O O O O O O Hf O O O O Hf Hf Al Al O O Lu O Lu O Al O O Al O O O O O O Al Al", "tags": "10111111100010110000100100100100111111000100100010111111100011001100011121121111111122221112121212122121122122222111212221212212122211211121122211111111111111111111", "positions_angstrom": [[5.964, 5.099, 12.298], [1.604, 3.578, 8.826], [9.097, 1.697, 9.65], [10.735, 3.198, 11.088], [4.964, 6.149, 12.964], [8.133, 9.802, 10.121], [7.131, 0.434, 12.386], [5.546, 4.876, 10.736], [5.604, 9.442, 10.775], [5.848, 6.997, 9.189], [1.526, 3.075, 7.293], [8.261, 9.441, 5.562], [9.42, 2.211, 11.109], [1.726, 1.472, 7.227], [9.751, 6.69, 12.202], [0.905, 9.269, 14.912], [8.939, 3.014, 6.208], [4.393, 4.19, 7.235], [9.164, 0.213, 7.685], [5.529, 4.785, 6.176], [4.213, 1.158, 10.456], [5.599, 0.946, 6.39], [9.341, 0.075, 6.067], [0.743, 9.878, 13.438], [7.541, 5.536, 7.746], [2.897, 3.779, 6.629], [4.314, 1.837, 12.999], [0.413, 10.182, 5.805], [8.28, 0.438, 9.005], [5.232, 6.626, 15.769], [4.138, 5.215, 8.468], [7.196, 8.347, 6.194], [1.352, 5.295, 10.869], [7.547, 8.298, 12.092], [0.549, 9.972, 10.615], [0.706, 0.187, 12.069], [1.548, 9.14, 9.64], [5.898, 3.786, 13.249], [1.435, 9.415, 8.045], [3.192, 10.084, 6.157], [8.231, 4.339, 5.504], [9.861, 1.088, 12.189], [5.116, 2.912, 7.93], [6.744, 0.899, 8.72], [8.321, 6.786, 9.989], [7.1, 5.345, 6.186], [7.702, 2.66, 7.231], [7.386, 6.855, 8.69], [3.012, 9.366, 10.283], [7.171, 6.848, 5.506], [1.599, 3.793, 10.408], [4.786, 5.92, 9.754], [3.426, 1.823, 11.69], [8.339, 3.144, 11.805], [4.401, 10.129, 9.983], [8.304, 6.962, 11.62], [7.088, 9.692, 11.4], [1.708, 10.411, 6.789], [7.702, 8.119, 7.723], [9.097, 1.572, 5.416], [1.542, 6.684, 13.93], [1.974, 7.26, 12.47], [4.488, 10.1, 8.386], [6.295, 1.896, 7.528], [1.224, 7.587, 9.868], [2.031, 1.079, 12.014], [5.653, 8.899, 6.212], [4.717, 10.113, 6.777], [10.487, 3.394, 6.719], [2.936, 3.283, 11.133], [2.057, 6.738, 10.955], [3.597, 6.654, 10.518], [5.403, 6.082, 23.36], [1.9, 6.012, 19.715], [5.75, 6.088, 17.664], [6.842, 9.585, 21.833], [0.613, 9.797, 17.973], [4.815, 9.693, 15.932], [1.393, 7.823, 17.865], [8.318, 0.786, 19.115], [3.014, 7.825, 19.232], [0.674, 2.874, 16.371], [7.29, 2.603, 19.665], [7.018, 6.015, 19.686], [2.961, 6.084, 23.308], [1.591, 2.584, 21.828], [10.654, 9.584, 23.359], [5.727, 0.835, 21.542], [4.387, 6.129, 19.239], [6.174, 2.449, 17.361], [10.195, 3.974, 18.552], [10.976, 7.834, 21.545], [8.154, 7.821, 19.28], [5.728, 7.833, 21.546], [4.097, 7.904, 17.528], [10.977, 4.335, 21.544], [9.324, 3.874, 16.242], [2.961, 2.584, 23.301], [9.364, 9.339, 18.811], [9.508, 4.332, 22.937], [6.845, 2.584, 21.838], [8.294, 4.414, 19.164], [10.654, 6.083, 23.359], [5.642, 9.556, 17.864], [2.292, 4.482, 17.486], [5.727, 4.332, 21.545], [3.003, 0.831, 21.346], [3.63, 4.284, 14.872], [1.592, 6.084, 21.833], [2.961, 9.587, 23.306], [4.255, 4.331, 22.934], [8.212, 2.586, 23.315], [8.255, 4.329, 21.352], [4.447, 2.575, 19.63], [3.488, 4.284, 19.221], [0.644, 5.907, 18.016], [8.255, 0.839, 21.353], [1.797, 9.596, 19.718], [8.254, 7.833, 21.352], [5.402, 9.583, 23.357], [4.255, 0.832, 22.931], [8.262, 2.594, 17.428], [6.842, 6.082, 21.835], [5.016, 4.139, 17.68], [4.256, 7.832, 22.935], [8.212, 9.587, 23.306], [7.033, 9.619, 19.737], [3.005, 4.335, 21.347], [4.327, 9.594, 19.388], [9.506, 7.833, 22.936], [10.656, 2.582, 23.357], [10.976, 0.833, 21.541], [6.006, 2.362, 15.388], [10.244, 1.139, 18.613], [5.403, 2.581, 23.36], [1.891, 2.602, 19.54], [10.179, 5.619, 16.351], [3.366, 0.943, 19.304], [8.212, 6.085, 23.308], [2.172, 0.662, 17.595], [6.838, 7.88, 17.752], [3.004, 7.833, 21.351], [1.592, 9.584, 21.832], [9.508, 0.833, 22.936], [0.722, 2.536, 18.189], [3.873, 8.166, 15.783], [0.576, 7.703, 14.715], [4.63, 1.02, 17.589], [9.801, 4.685, 12.742], [2.472, 9.462, 15.457], [7.333, 2.199, 13.484], [7.506, 5.664, 12.291], [3.424, 0.432, 16.226], [3.216, 2.016, 15.479], [1.069, 5.149, 13.92], [4.542, 2.809, 14.416], [8.857, 3.551, 14.388], [2.963, 6.918, 14.798], [9.501, 6.336, 19.091], [7.06, 0.488, 17.608], [10.495, 9.886, 16.07], [7.524, 4.954, 17.347], [2.324, 3.534, 15.918], [4.341, 5.831, 14.514]]}, "run_times": ["melt and quench of 2 cells with the learned potential PET-MAD, 64 runs (164 atoms): 2,126 to 6,002 s each on 4 vCPUs (AMD EPYC, Intel Xeon).", "r²SCAN relaxation, 128 runs (164 atoms): 113 to 1,000 s each on 16 vCPUs (AMD EPYC, Intel Xeon).", "HSE06 single point, 4 runs (164 atoms): 379 to 558 s each on 16 vCPUs (AMD EPYC)."]}